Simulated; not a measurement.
{"property": "adsorption energy", "adsorbate": "WF6", "adsorbate_name": "tungsten hexafluoride", "adsorbate_formula": "F6W", "surface": "bare amorphous Al₂O₃", "series": ["Adsorption of WF6 on bare Al₂O₃, changing its form and face", "Adsorption of WF6 on amorphous Al₂O₃, changing how the surface is ended"], "definition": "The energy of the slab with one adsorbate, less those of the relaxed clean slab and the free adsorbate, so that a negative one means binding. It has no zero-point, thermal or spin–orbit term.", "method": "Plane-wave PAW DFT, with a dipole correction and Gaussian smearing of 0.01 eV, extrapolated to none. r²SCAN+rVV10 relaxed the slabs at a cutoff of 570 eV with the Γ point. rev-vdW-DF2, RPBE-D3, HSE06-D3 and ωB97M-V are self-consistent single points on those structures, at 510 eV (570 for ωB97M-V). D3 is the dftd3 library's, with zero damping for RPBE and Becke–Johnson damping for HSE06. The free adsorbate is in a box, at Γ. The DFT code's cutoffs are the middle of a smooth edge, and its single points have its search for lower electronic states. The slab's runs have no spin, and that with the adsorbate was tested for a magnetic state.", "slab": "The slab was cut from a glass that the learned potential PET-MAD-S 1.6 quenched from the melt, and that r²SCAN+rVV10 relaxed to zero stress. Its lower part is held, and carries three split water molecules. That potential placed the water, and annealed the slab, and r²SCAN+rVV10 then chose among several forms. Its cell has 36 Al, 57 O and 6 H, and one adsorbate on one side, which is 0.90 per nm².", "search": "The learned potential PET-MAD with D3 and another learned potential proposed poses from 240 starts and 48 further moves. DFT took a few steps in 12 trials, and went on to relax 2. The search was for the whole molecule, and didn't look for its reactions, whose products may lie much lower. Starts were put in contact, so a barrier may lie between the gas and a structure here.", "known_errors": "Against 25 measured energies of small molecules on bare MgO, TiO₂ and ZnO, r²SCAN+rVV10 passed our check. It missed them by 0.12 eV on average (20% of their mean), always binding too strongly, and changes between like cases by 0.08 eV (23%). The other methods' errors in the energies were 9% in rev-vdW-DF2, 17% in RPBE-D3, 24% in HSE06-D3 and 19% in ωB97M-V. None of those adsorbates had F or W, so this case counts as unchecked. In 76 adsorptions of molecules on silicon and, less often, its oxide and nitride, mostly weak ones, the mean differences from our values corrected to CCSD(T) were 8% (0.05 eV) for r²SCAN+rVV10, 10% for rev-vdW-DF2, 12% for ωB97M-V, 15% for RPBE-D3 and 17% for HSE06-D3. In 70 random cases, two searches that were at least as thorough as this one differed by over 0.05 eV in five (by up to 1.2 eV, or about 50%), and in a sixth only one of them found a minimum with the molecule whole. So a lower structure is missed in a few per cent or more. In 25 cases, 1.3 to 2 times the area moved the energy by 0.02 eV on average (1%), and 0.19 at most. In 27 cases on nine crystalline faces, a slab half as thick again moved it by 0.01 eV on average (1%) and 0.08 at most, but on rutile TiO₂(110) the thickness moved it by up to 0.3 eV (12%). ", "notes": ["This is one patch of 1.1 nm² of one glass, whose sites differ from each other and from other patches'."], "doubts": ["Some of these results are doubtful; see the notes after them."], "adsorption_energy_eV": {"r²SCAN+rVV10": -2.5, "rev-vdW-DF2": -2.04, "RPBE-D3": -1.71, "HSE06-D3": -2.42, "ωB97M-V": -2.41}, "agreement": "The 5 functionals agree on the sign. They span 0.79 eV, or 32% of r²SCAN+rVV10's value.", "lower_product_from_another_start": {"about": "So in r²SCAN+rVV10 the whole adsorbate is at best metastable. The barrier to this wasn't calculated and may be high, and other products may lie lower.", "binding": "It is split into F5W (bonded to the surface's Al and O) and F (bonded to the surface's Al). Within the adsorbate 1 W–F bond opened. Within the slab 1 Al–O bond opened and 1 Al–O bond formed.", "energy_from_the_same_zero_eV": {"r²SCAN+rVV10": -3.31, "rev-vdW-DF2": -2.84, "RPBE-D3": -2.41, "HSE06-D3": -3.21, "ωB97M-V": -3.22}}, "in_r²SCAN+rVV10": {"geometry": {"about": "A bond here is a distance within 0.4 Å of the sum of two covalent radii, or 0.3 Å with H.", "binding": "Its W is bonded to 1 O of the surface; 2 of its F are each bonded to 1 Al of the surface.", "bonds_to_the_surface": {"adsorbate W (which had bonds to 6 F) to surface O (which had bonds to 2 Al)": {"ang": [1.92], "bond_index_ICOBI": [0.86]}, "adsorbate F (which had bonds to 1 W) to surface Al (which had bonds to 3 O)": {"ang": [1.75], "bond_index_ICOBI": [0.44]}, "adsorbate F (which had bonds to 1 W) to surface Al (which had bonds to 5 O)": {"ang": [1.96], "bond_index_ICOBI": [0.28]}}, "height_of_its_lowest_F_over_the_outermost_O_ang": 0.91, "its_most_changed_bonds_free_and_adsorbed_ang": {"W–F": [[1.838, 2.192], [1.838, 2.005], [1.838, 1.854], [1.838, 1.826]]}, "largest_move_in_the_slab_but_for_H_ang": {"Al": 0.44}, "shortest_distance_to_its_periodic_images_ang": 6.8}, "parts_of_the_energy_eV": {"straining_the_slab": 1.13, "straining_the_adsorbate": 3.09, "joining_the_two_in_those_shapes": -6.72}, "rVV10's_term_within_the_whole_eV": -0.3, "bader_charges_e": {"net_on_the_adsorbate's_atoms": -0.42, "at_its_closest_bonds_before_and_after": {"adsorbate W (which had bonds to 6 F)": [3.51, 3.41], "surface O (which had bonds to 2 Al)": [-1.68, -1.37], "surface Al (which had bonds to 3 O)": [2.54, 2.59], "adsorbate F (which had bonds to 1 W)": [-0.58, -0.81]}}, "dipole_of_the_free_adsorbate_debye": 0.0, "shift_of_the_vacuum_level_on_adsorption_eV": 0.34, "structure": {"about": "In Å, from the slab's nearest atom, with z along the outward normal.", "cell_ang": [[10.363, 0.0, 0.0], [-0.074, 10.699, 0.0], [0.0, 0.0, 31.0]], "adsorbate": ["W -2.10 -0.27 2.12", "F 0.05 -0.27 1.73", "F -3.65 0.17 2.99", "F -1.63 -2.04 2.32", "F -3.58 -1.22 1.14", "F -1.32 -0.15 3.78", "F -1.77 1.55 2.04"], "nearest_atoms_of_the_slab": ["Al 0.00 0.00 0.00", "O -1.77 -0.12 0.23", "Al -3.02 -1.29 -0.74", "O -4.58 -2.29 -1.07", "O -4.16 0.16 -1.05", "O -1.92 -2.67 -0.51", "O 0.91 1.30 -0.51", "O 0.47 -1.34 -1.04", "Al -5.51 -0.85 -1.56", "O -2.10 -1.04 -2.36"]}}, "orbital_levels_from_the_vacuum_eV": {"about": "A thin slab's edges differ from a thick crystal's, and may be those of either face. An empty level within 1.2 eV of the vacuum is left out.", "r²SCAN+rVV10": {"clean_slab_over_the_whole_zone": {"highest_filled": -7.2, "lowest_empty": -2.87}, "free_adsorbate": {"highest_filled": -11.17, "lowest_empty": -5.23}, "with_the_adsorbate_on_the_mesh": {"highest_filled": -7.64, "lowest_empty": -5.26, "shares_of_those_on_the_adsorbate": [0.0, 0.91]}}, "HSE06": {"clean_slab_over_the_whole_zone": {"highest_filled": -8.03, "lowest_empty": -2.64}, "free_adsorbate": {"highest_filled": -12.37, "lowest_empty": -4.98}, "with_the_adsorbate_on_the_mesh": {"highest_filled": -8.51, "lowest_empty": -4.98, "shares_of_those_on_the_adsorbate": [0.0, 0.91]}}}, "notes_on_the_results": {"doubts": ["It counts as whole, but has 1 W–F bond stretched by over 18%, and so has gone part of the way to a reaction."]}, "runs_below": "They are those on the slab with its adsorbate, and any that ran out of memory. The references' had like inputs, and are left out with their warnings. The first steps were stopped after six on purpose, which the DFT code can call a failure.", "run_times": ["relaxations with a learned potential, and not DFT (106 atoms): 30 s on one shared H100.", "search for poses with the learned potential PET-MAD-S 1.6.0 and D3 (106 atoms): 926 s on 16 vCPUs (AMD EPYC).", "r²SCAN+rVV10 first steps from several poses in the DFT code, 4 runs (106 atoms): 151 to 700 s each on 8 vCPUs (AMD EPYC, Intel Xeon).", "r²SCAN+rVV10 relaxation (106 atoms): 84 s on 8 vCPUs (AMD EPYC).", "r²SCAN+rVV10 single point, 2 runs (106 atoms): 289 to 519 s each on 8 vCPUs (Intel Xeon).", "rev-vdW-DF2 and RPBE single points, 2 runs (106 atoms): 66 to 74 s each on 8 vCPUs (Intel Xeon).", "HSE06 single point, 2 runs (106 atoms): 200 to 240 s each on 8 vCPUs (AMD EPYC).", "ωB97M-V single point, 2 runs (106 atoms): 536 to 983 s each on 8 vCPUs (AMD EPYC, Intel Xeon)."]}